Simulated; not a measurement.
{"formula": "Ca2PdZn7", "space_group": "P-4m2", "property": "relaxed structure and formation energy", "method": {"name": "r²SCAN", "program": "dft", "known_error": "On alloys and other crystals with few anions or none in our tests, it missed measured formation enthalpies by 0.05 eV per atom and volumes by 1.5% on average. Its competing phases and elements may have used any of our builds. Put on one zero, their energies agreed within 0.13 meV per atom in nine of ten, but about one magnetic run in fifty ended in another state."}, "notes": ["The hull is built from a list of measured and predicted phases of these elements, in the same method. Most of those were relaxed by a learned potential and then loosely by DFT, which in a few left the potential's cell as it was.", "In our tests the cohesive energies of 22 transition metals missed by 0.4 eV per atom on average, and a compound carries its elements' errors in proportion.", "The states at the Fermi level are averaged over about 0.1 eV.", "A label such as Zn1 counts that element's sites, in the structure's order.", "The formation energy is relative to fcc Ca, fcc Pd (ferromagnetic in r²SCAN, unlike the real metal; the moments lower that metal by about 10 meV per Pd atom) and hcp Zn.", "Our list of phases has no other structure of this formula, so none was compared."], "structure": {"cell": {"a": 4.135, "c": 10.785}, "sites": [["Ca", "2g", 0, 0.5, 0.2521], ["Pd", "1a", 0, 0, 0], ["Zn", "1b", 0.5, 0.5, 0], ["Zn", "1c", 0.5, 0.5, 0.5], ["Zn", "1d", 0, 0, 0.5], ["Zn", "2g", 0, 0.5, 0.6352], ["Zn", "2g", 0, 0.5, 0.8646]], "relaxed_in": "r²SCAN", "before_relaxation": {"source": "a calculated one from the Alexandria database", "space_group": "P-4m2", "cell": {"a": 4.067, "c": 11.467}, "sites": [["Ca", "2g", 0, 0.5, 0.2515], ["Pd", "1a", 0, 0, 0], ["Zn", "1b", 0.5, 0.5, 0], ["Zn", "1c", 0.5, 0.5, 0.5], ["Zn", "1d", 0, 0, 0.5], ["Zn", "2g", 0, 0.5, 0.6405], ["Zn", "2g", 0, 0.5, 0.8592]]}}, "values": {"formation_energy_eV_per_atom": -0.326, "energy_above_hull_meV_per_atom": 48, "cohesive_energy_eV_per_atom": 2.18, "band_gap_eV": 0.0, "states_at_fermi_level_per_eV_per_atom": 0.38, "unenhanced_sommerfeld_coefficient_mJ_per_K2_per_mol_of_atoms": 0.9, "density_g_per_cm3": 5.8, "volume_Å3_per_atom": 18.44, "magnetic_order": "none", "dimensions_of_bonding": 3, "is_polar": false, "nearest_neighbours_Å": {"Zn–Zn": 2.47, "Pd–Zn": 2.53, "Ca–Zn": 3.17}, "neighbours": {"Ca": "14 Zn at 3.17 to 3.42 Å and 2 Pd at 3.42 Å", "Pd": "8 Zn (4 at 2.53 and 4 at 2.92 Å) and 4 Ca at 3.42 Å [distorted cuboctahedron]", "Zn1": "4 Zn at 2.53 Å, 4 Pd at 2.92 Å and 4 Ca at 3.42 Å [distorted cuboctahedron]", "Zn2 and Zn3": "8 Zn (4 at 2.53 and 4 at 2.92 Å) and 4 Ca at 3.38 Å [distorted cuboctahedron]", "Zn4": "5 Zn (1 at 2.47 and 4 at 2.53 Å) and 4 Ca at 3.17 Å", "Zn5": "3 Zn (1 at 2.47 and 2 at 2.53 Å), 2 Pd at 2.53 Å and 4 Ca at 3.18 Å"}, "lowest_mixture_of_other_formulas": [{"formula": "CaZn5", "space_group": "P6/mmm", "share_of_atoms": 0.5, "formation_energy_eV_per_atom": -0.263, "structure_is_from": "the Materials Project"}, {"formula": "CaPd2Zn3", "space_group": "P6/mmm", "share_of_atoms": 0.3, "formation_energy_eV_per_atom": -0.596, "structure_is_by_analogy": true}, {"formula": "CaZn2", "space_group": "Imma", "share_of_atoms": 0.2, "formation_energy_eV_per_atom": -0.318, "structure_is_from": "the Materials Project"}], "energy_above_that_mixture_meV_per_atom": 48}, "notes_on_the_results": {"notes": ["DFT reaches this structure both by itself and after a learned potential has taken the relaxation's first steps. No distortion of lower symmetry was looked for, except any that an order of spins or orbitals brings, so the crystal may be unstable against one.", "No lower state came from starting with parallel spins."]}, "run_times": {"relaxation_and_ground_state": ["The learned potential PET-MAD, first guess at the structure, which DFT may not use (10 atoms): 11 s on 4 vCPUs (AMD EPYC).", "r²SCAN single point, 6 runs (10 atoms): from 11 s (196 k-points, light settings) to 25 s (486 k-points) on 4 vCPUs (AMD EPYC), summing to 1.7 min.", "r²SCAN relaxation, 3 runs (10 atoms): from 13 s (100 k-points, 2 steps) to 32 s (100 k-points, 10 steps) on 4 vCPUs (AMD EPYC), summing to 68 s.", "r²SCAN relaxation (10 atoms, 486 k-points, 5 steps): 12 s on 16 vCPUs (AMD EPYC).", "r²SCAN single point with band energies (10 atoms, 256 k-points, bands at 126 k-points): 14 s on 16 vCPUs (AMD EPYC).", "Together these used 19 vCPU-minutes."]}}